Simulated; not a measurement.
{"material": "amorphous Zr₃₂B₂₉Ti₂₄Ni₁₅", "family": "amorphous metals", "design": {"base": "Zr", "second": "Ni", "second_percent": 15, "third": "Ti", "third_percent": 24, "fourth": "B", "fourth_percent": 29}, "nominal_atomic_percent": {"B": 29.0, "Ni": 15.0, "Ti": 24.0, "Zr": 32.0}, "method": "The learned potential PET-MAD-S 1.6 cooled 6 melts of about 100 atoms (starting temperature 3500 to 3900 K) at 98 to 110 K/ps, with its pressure corrected to DFT's, to 45% of their starting temperature, and then to 300 K in a few ps. r²SCAN then relaxed each glass's atoms and volume at 0 K. So fast a quench leaves more disorder than a real glass has, and the composition may really crystallise or unmix. VASP then calculated the cells in r²SCAN at one k-point, without spin. A cell counts as relaxed if no force is over 0.15 eV/Å. For the moduli, our DFT code relaxed the atoms of each cell further, to a tolerance of 0.01 eV/Å, in r²SCAN at one k-point, at VASP's volume and with spin treated as in VASP. In the cells that gave moduli, atoms moved by up to 0.48 Å, so some of the moduli are of a slightly different structure from the other values'. Our DFT code then relaxed the atoms again under each of six strains, at ±1%. A cell gives no moduli if an atom then moves by over 0.15 Å. The cells that stay elastic may be stiffer than the others. A standard error from two or three cells can be far too small. One k-point is coarse for a metal, so a finer mesh could move the moduli either way. The moduli are Voigt's averages, an upper bound. Neighbours are counted within the mean of their solid-angle shells (but within 0.4 Å of the sum of their covalent radii for a pair of B or P with B, Si, P or Ge), and their means are over the atoms. The mean bond length averages each kind of bond's median. In the list of neighbours alone, the pairs of Zr with any metal are instead counted up to the first minimum in each pair's radial distribution function, pooled over our metallic glasses: 3.74 Å for Ni–Zr, 4.06 Å for Ti–Zr and 4.18 Å for Zr–Zr. Those minima are broad, and cutoffs that were 0.1 Å shorter would lower the count around Zr by 2%. The longest of those pairs needn't touch. The solid-angle shells leave out a large atom's furthest neighbours, so the mean coordination number is under this list's average of 12.8, and the mean bond length is shorter than it would be over this list's pairs. Counts up to those minima weren't in the check against measurements. The formation energy is from the elements' crystals and molecules, whose runs had their own cutoff and k-meshes, with no correction.", "check_against_measurements": {"summary": "Against measurements on amorphous metals, this method's mean error, and its root-mean-square error in a change, were: density 3% high and 9% (31 cases); Young's modulus 9% low and 17% (58 cases, and 2 with no value). Over amorphous materials of all sorts, they were 1% high and 2% for 50 bond lengths, and 1% high and 13% for 53 coordination numbers. No formation energy or thermal conductivity was compared. Magnetisations were compared almost only for alloys rich in Fe, Co and Ni. The spins start parallel, so a dilute alloy can keep a moment here and really be no ferromagnet, as Co₄₅Y₅₅ did, with 0.12 T. Moduli for which DFT relaxed the atoms under strain, as here, weren't compared with measurements. In those that were, a learned potential proposed how the atoms shift, which relaxes them less fully, and so gives stiffer values. So this record's method is probably further below measured moduli, on average, than that comparison shows.", "properties": {"density": {"bar": "missed, with an error in a change of 9%, against a bar of 5.5% and 80% for predicting no change", "least_change_taken_as_resolved": "10%"}, "Young's modulus": {"bar": "unchecked", "least_change_taken_as_resolved": "22%"}}}, "density_g_per_cm3": {"mean": 5.963, "standard_error": 0.01, "cells": 6}, "youngs_modulus_gpa": {"mean": 114.407, "standard_error": 5.611, "cells": 3}, "mean_coordination": {"mean": 11.383, "standard_error": 0.044, "cells": 6}, "mean_bond_length_angstrom": {"mean": 2.729, "standard_error": 0.004, "cells": 6}, "formation_energy_ev_per_atom": {"mean": -0.329, "standard_error": 0.007, "cells": 6}, "reuss_lower_bound_on_youngs_modulus_gpa": 108.694, "neighbours": {"B": {"B": {"number": 1.023, "median_distance_angstrom": 1.752}, "Ni": {"number": 0.874, "median_distance_angstrom": 2.137}, "Ti": {"number": 2.621, "median_distance_angstrom": 2.393}, "Zr": {"number": 3.983, "median_distance_angstrom": 2.551}}, "Ni": {"B": {"number": 1.689, "median_distance_angstrom": 2.137}, "Ni": {"number": 1.378, "median_distance_angstrom": 2.62}, "Ti": {"number": 3.044, "median_distance_angstrom": 2.595}, "Zr": {"number": 4.822, "median_distance_angstrom": 2.824}}, "Ti": {"B": {"number": 3.167, "median_distance_angstrom": 2.393}, "Ni": {"number": 1.903, "median_distance_angstrom": 2.595}, "Ti": {"number": 3.139, "median_distance_angstrom": 2.947}, "Zr": {"number": 5.812, "median_distance_angstrom": 3.146}}, "Zr": {"B": {"number": 3.609, "median_distance_angstrom": 2.551}, "Ni": {"number": 2.26, "median_distance_angstrom": 2.824}, "Ti": {"number": 4.359, "median_distance_angstrom": 3.146}, "Zr": {"number": 6.302, "median_distance_angstrom": 3.299}}}, "notes_on_the_results": {"remarks": ["Cell 1 gave no elastic constants. An atom moved by over 0.15 Å under a strain of 1%, which doesn't count as elastic.", "Cell 4 gave no elastic constants. An atom moved by over 0.15 Å under a strain of 1%, which doesn't count as elastic.", "Cell 6 gave no elastic constants. An atom moved by over 0.15 Å under a strain of 1%, which doesn't count as elastic."]}, "run_times": ["tight r²SCAN relaxation in our DFT code, 6 runs (97 to 103 atoms): 33 to 93 s each on 16 vCPUs (AMD EPYC).", "r²SCAN relaxations in our DFT code at a strain of each sign, 23 runs (97 to 103 atoms): 62 to 271 s each on 16 vCPUs (AMD EPYC, Intel Xeon)."]}